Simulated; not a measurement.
{"formula": "MgPaSbO6", "space_group": "P-31c", "property": "effective masses", "method": {"name": "r²SCAN without spin–orbit coupling or phonons, as the bare bands' conductivity masses, averaged over each edge's carriers at 300 K", "program": "The DFT code and BoltzTraP2 26.3.1"}, "notes": ["A carrier's mass is the harmonic mean over directions.", "The distance to the next band is the least at one k-point, among the states within 0.1 eV of the edge.", "A density-of-states mass gives the effective density of states at 300 K, and can lie under the conductivity mass where a band isn't parabolic.", "In reality an actinide's 5f bands are much changed by spin–orbit coupling and by correlation, which are left out, so the figures for any edge that is made of them are only a rough guide.", "Coordinates of k are in the reciprocal axes of the conventional cell.", "The remaining notes are on the crystal's structure and ground state.", "Few compounds of Pa have been made, so a missing competing phase is likelier than usual.", "Where empty 5f levels set the gap, that in r²SCAN can be far narrower than a hybrid functional's, and we haven't tested it against measurement.", "With spin–orbit coupling a gap in r²SCAN is usually too narrow, so it needn't be nearer the real one than the gap without."], "caution": "Some of these results are doubtful; see the notes after them.", "values": {"electron_mass_mₑ": 7.3, "electron_masses_by_direction_mₑ": {"in the ab plane": 11, "along c": 4.3}, "electron_density_of_states_mass_mₑ": 5.2, "effective_density_of_conduction_states_at_300_K_per_cm3": 3e+20, "conduction_bottom_at": "Γ", "distance_to_the_next_conduction_band_eV": 0.03, "hole_mass_mₑ": 2.1, "hole_masses_by_direction_mₑ": {"in the ab plane": 2.4, "along c": 1.6}, "hole_density_of_states_mass_mₑ": 8.1, "effective_density_of_valence_states_at_300_K_per_cm3": 5.8e+20, "valence_top_at": "near k = (0.25, 0, 0)", "distance_to_the_next_valence_band_eV": 0.22}, "structure": {"cell": {"a": 5.189, "c": 9.574}, "sites": [["Mg", "2c", "1/3", "2/3", 0.25], ["Pa", "2b", 0, 0, 0], ["Sb", "2d", "2/3", "1/3", 0.25], ["O", "12i", 0.0142, 0.351, 0.6343]], "relaxed_in": "r²SCAN", "starting_structure": "a calculated one from the Alexandria database"}, "ground_state": {"method": "r²SCAN", "program": "dft", "energy_above_hull_meV_per_atom": 17, "magnetic_order": "none"}, "notes_on_the_results": {"on_the_method": {"known_error": "We have no test on bands as narrow as its electrons', whose masses depend strongly on the functional, and whose real carriers often hop as small polarons."}}, "run_times": {"this_property": ["r²SCAN single point with band energies, 2 runs (18 atoms, 48 k-points): 5 s (bands at 1 k-point) and 14 s (bands at 40 k-points) on 4 vCPUs (AMD EPYC).", "r²SCAN single point with band energies, 4 runs (18 atoms, 48 k-points): from 13 s (bands at 146 k-points) to 27 s (bands at 320 k-points) on 16 vCPUs (AMD EPYC), summing to 75 s.", "BoltzTraP2, band interpolation and Boltzmann transport (18 atoms, 8 bands, 388 irreducible k-points): 7 s on 4 vCPUs (AMD EPYC).", "Together these used 22 vCPU-minutes."]}}